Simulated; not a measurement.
{"formula": "Sr2Ag2In", "space_group": "C2/m", "property": "orbital make-up of the electronic states", "method": {"name": "r²SCAN, with Löwdin's projections of the states", "program": "our DFT code", "known_error": "In our tests on 61 crystals, our DFT code and VASP agreed within 0.05 eV on a centre and 1 point on a share nine times in ten, but another choice of orbitals often changes a share by 10 to 60% of itself, and typically moves a centre by 0.1 eV, or by 0.3 for an early metal's d and 0.7 for a metal's p."}, "notes": ["Our DFT code projects the states on free atoms' orbitals, made orthogonal by Löwdin's method, and our own script averages over energy, so counts and shares are approximate.", "A shell's centre is the mean energy of the middle 80% of its filled states, over all its element's atoms, and its marks are the means around their 10% and 90% points. Its count includes its share of the bonds, so a formally empty shell has one too.", "Energies are from the Fermi level, and states are counted down to −12 eV, or −17 for In 5s and In 5p. A shell may have gaps between its marks, so its centre is a mean and needn't be a level. Weight in a distant band can pull a mark far out, and the centre too.", "Densities of states are of both spins, and are converged to about 5%, except beside narrow peaks and in dips. Those at the Fermi level are averaged over about 0.1 eV, so beside a steep edge they take in its tail.", "The rest of the states lies in shells that aren't named, such as most elements' outer s, or in no orbital, as between the atoms. Most metals' empty p shells aren't projected on, so their neighbours' counts and shares take in part of that weight.", "The empty d shell of Sr is projected on for the shares, and not for the counts.", "The d shell of Sr is wide enough to take in part of the neighbours' states, so its weight at the Fermi level can be too high.", "These states are calculated without spin–orbit coupling, which would split In 5p."], "caution": "The crystal's structure or ground state is in some doubt; see the notes after the results.", "structure": {"cell": {"a": 12.369, "b": 4.697, "c": 11.52, "beta": 117.93}, "sites": [["Sr", "4i", -0.0006, 0, 0.17], ["Sr", "4i", 0.1894, 0, 0.6147], ["Ag", "4i", 0.3681, 0, 0.9419], ["Ag", "4i", 0.4883, 0, 0.6158], ["In", "4i", 0.2752, 0, 0.1321]], "relaxed_in": "r²SCAN", "starting_structure": "a calculated one from the Alexandria database"}, "values": {"filled_shells": {"Ag 4d": {"electrons_per_atom": 9.9, "centre_eV": -4.98, "lower_mark_eV": -5.5, "upper_mark_eV": -4.4}, "In 5s": {"electrons_per_atom": 1.6, "centre_eV": -5.3, "lower_mark_eV": -7.3, "upper_mark_eV": -1.6}, "In 5p": {"electrons_per_atom": 2.8, "centre_eV": -1.9, "lower_mark_eV": -5.0, "upper_mark_eV": -0.2}}, "states_at_the_fermi_level_per_eV_per_atom": 0.65, "mean_states_per_eV_per_atom_in_ranges_from_the_fermi_level": {"−1.5 to 0 eV": 0.44, "−0.3 to 0 eV": 0.58, "0 to 0.3 eV": 0.65, "0 to 1.5 eV": 0.68}, "shares_at_the_fermi_level_percent": {"Sr 4d": 41, "In 5p": 32, "Ag 4d": 3, "In 5s": 1, "the rest": 23}, "states_at_the_fermi_level_per_eV_per_atom_of_its_element": {"Sr 4d": 0.66, "Ag 4d": 0.047, "In 5s": 0.048, "In 5p": 1.05}}, "ground_state": {"method": "r²SCAN", "program": "our DFT code", "energy_above_hull_meV_per_atom": 47, "magnetic_order": "none"}, "notes_on_the_results": {"notes": ["Within 1.5 eV of the Fermi level the density of states, per eV and atom and averaged over about 0.1 eV, is highest (0.80) at +1.35 eV. Within 1.5 eV of the Fermi level it is lowest (0.34) at the lower end of that range.", "The remaining notes are on the crystal's structure and ground state.", "Another structure of this formula, one built by analogy with a form of Li₂Sr₂In, in space group C2/c, lies 46 meV per atom below the crystal."]}, "run_times": {"this_property": ["Our DFT code, r²SCAN single point with density of states, 2 runs (10 atoms, 8×8×8 k-mesh, 15×15×15 k-mesh for the density of states): 2.0 to 2.9 min each on 16 vCPUs.", "Of these, the runs added for the analysis of the shells (methods run: r²SCAN) used 46 vCPU-minutes.", "Of these, the runs added for the analysis of the Fermi level (methods run: r²SCAN) used 32 vCPU-minutes.", "A calculation may also rest on runs that weren't added for it."]}}